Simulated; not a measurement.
{"formula": "PbCuAsO4", "space_group": "P-1", "property": "band gap", "method": {"name": "HSE06, without phonons or spin–orbit coupling, but for the values that name the coupling", "program": "dft", "known_error": "In our tests on 56 compounds of Tl, Pb or Bi, HSE06 without spin–orbit coupling missed the measured gap by 0.5 eV on average, and was usually too wide."}, "notes": ["HSE06's band edges were sought on its k-mesh, at points where the ground state's bands lie at or near their edges, and where its own levels pointed to a narrower gap. So a place that symmetry doesn't fix is usually taken from those bands, and is only rough.", "The change that spin–orbit coupling makes to the gap is from HSE06 made self-consistent with it.", "In our tests on 16 gaps under 4 eV, HSE06 with the coupling was 0.2 eV narrower than measured on average, and it can be 1 eV narrower in an ionic crystal.", "Coordinates of k are in the reciprocal axes of the conventional cell.", "The remaining notes are on the crystal's structure and ground state.", "r²SCAN binds monovalent Cu in oxides too weakly against divalent Cu and the metal, by about 0.1 eV for each Cu atom in our test against measurement. So it makes Cu₂O unstable against CuO and Cu, though the real one is stable."], "values": {"band_gap_eV": 3.29, "gap_type": "indirect", "valence_top_at": "near k = (−0.41, 0.38, 0.3)", "conduction_bottom_at": "zone-boundary point k = (0.5, 0, 0)", "least_direct_gap_eV": 3.41, "least_direct_gap_at": "zone-boundary point k = (0.5, 0, 0)", "band_gap_with_spin_orbit_eV": 3.07, "least_direct_gap_with_spin_orbit_eV": 3.19}, "structure": {"cell": {"a": 4.865, "b": 5.847, "c": 7.996, "alpha": 78.23, "beta": 74.97, "gamma": 84.06}, "sites": [["Pb", "2i", 0.0645, 0.2917, 0.3203], ["Cu", "2i", 0.377, 0.809, 0.9945], ["As", "2i", 0.4231, 0.2007, 0.6853], ["O", "2i", 0.2249, 0.3727, 0.5604], ["O", "2i", 0.2354, 0.9664, 0.8088], ["O", "2i", 0.2702, 0.9059, 0.4368], ["O", "2i", 0.4907, 0.3672, 0.8213]], "relaxed_in": "r²SCAN", "starting_structure": "a calculated one from the Materials Project"}, "ground_state": {"method": "r²SCAN", "program": "dft", "energy_above_hull_meV_per_atom": 5, "band_gap_eV": 2.22, "band_gap_with_spin_orbit_eV": 2.03, "magnetic_order": "none"}, "run_times": {"this_property": ["HSE06 single point with band energies, 2 runs (14 atoms): 19 s (18 k-points, bands at 2 k-points) and 40 s (60 k-points, bands at 9 k-points) on 16 vCPUs (AMD EPYC).", "HSE06+SOC single point with band energies (14 atoms, 18 k-points, bands at 2 k-points): 99 s on 16 vCPUs (AMD EPYC).", "Together these used 42 vCPU-minutes."]}}